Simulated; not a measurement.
{"step": "SiF2* → SiF* + F*", "face": "NiSi(010)", "about": "Part of a network of reactions for the thermal atomic layer deposition of NiSi on itself. The slab was cut from the crystal at rev-vdW-DF2's lattice (a = 5.156, b = 3.364, c = 5.600 Å), and is 6.7 Å thick, with its lowest 40% of atoms held and Ni and Si outermost. In rev-vdW-DF2 its surface energy is 16% above that of the lowest face that was tried, (111), at chemical potentials midway between those of the film's equilibria with its two neighbouring solids. In rev-vdW-DF2's tests of this slab with Cl, CO and an adatom, a finer k-mesh than the energies' moved an energy of adsorption by up to 0.01 eV (0.9%), a wider cell (where the site was the same) by 0.05 eV (3.9%), and more held layers by 0.03 eV (2.3%), where the percentages are of those energies' mean size. Large adsorbates in the wide cell also shift the top atoms sideways, by up to 0.5 Å, which those tests don't cover. ", "method": "Plane-wave PAW DFT in our DFT code. rev-vdW-DF2 made the structures and vibrations, from starts that learned potentials proposed, and r²SCAN+rVV10, optB88-vdW and RPBE are single points on those structures. optB88-vdW is close kin to rev-vdW-DF2, so their agreement shows little, and RPBE has no dispersion, so it binds large fragments too weakly. A star marks what is adsorbed. Each fragment is alone in its cell on a clean face, where a film that grows is crowded and rough. Energies are electronic, with no zero-point energy unless they say so. The slab is Ni40Si40, with its lowest 32 atoms held, in a cell of 1.16 nm² by 22.5 Å, with a dipole correction. Its k-mesh is 2×2 shifted for structures and 3×3 shifted for energies, which are extrapolated from a Gaussian smearing of 0.2 eV. Each energy had a search for lower electronic states. rev-vdW-DF2's also tested for a magnet, and the other methods have spin only where it found one. Wavenumbers are with the slab held still, so by the reduced mass the stretch of a bond to one of its atoms is too low, by up to about half where that atom is much the lighter. Reactants and products are each at their lowest found, and apart, from runs that aren't among those timed here. Free molecules and solids were relaxed in rev-vdW-DF2 too, in cells and meshes of their own, and each method has one cutoff for them and the slab. Atoms count as bonded within 1.22 times the sum of their covalent radii plus 0.1 Å, and hollows of different stacking aren't told apart.", "search": "The learned potential PET-MAD began 18 scans and 40 guesses with the bonds half made, and refined the lowest, which it also tried at 24 other places. Another learned potential climbed from 32 copies of the lowest tops. DFT tried 1 of the lowest paths, and a lower one may exist. Moves between sites and conformers are taken to be faster than the step. One calculator jumped between all these structures, which is the likely cause of any warning on its trajectory's energy.", "known_errors": ["Against 15 barriers of small molecules on Ru, Rh, Ir and NiAl, derived from measurements (three are those of functionals that match molecular beams, one of them RPBE), the mean absolute error was 0.41 eV (46% of the mean size) in rev-vdW-DF2, 0.50 (55%) in r²SCAN+rVV10, 0.35 (39%) in optB88-vdW and 0.16 (18%) in RPBE. On average rev-vdW-DF2 put the 7 from the gas 0.56 eV (77%) too low, the 5 splittings on the surface 0.29 eV (31%) too low and the 3 recombinations 0.28 eV (22%) too high. In rev-vdW-DF2, 29 differences between them of over 0.2 eV (0.87 on average) were 58% off, and 86% had the right sign. So rev-vdW-DF2 missed our pass mark (0.2 eV and 25%, with differences under 50% off and 85% right in sign). RPBE met it. Trends between faces are barely tested. No measured case had a halogen, a precursor or a large ligand, or was on Mo or a silicide.", "A random 162 steps were searched again on PET-MAD alone, about three times as hard and from another seed. In rev-vdW-DF2 its top was over 0.1 eV lower (about 14% of a typical barrier) in 24, and that much higher in 11. Only 10 of the lower ones were converged saddles that lead to the products, and those were at most 0.5 eV lower.", "As a test of the program alone, VASP made r²SCAN+rVV10 single points on the same structures for 1099 steps of smaller fragments without spin. Its barriers differed from our DFT code's by a mean 0.004 eV (0.6% of their mean size), and by at most 0.03."], "outcome": "The top is a saddle that was converged on DFT's forces, with a negative curvature along its mode. DFT relaxations from its two sides gave the structures before and after it. Those could stop at 0.05 eV/Å, so either may be a shelf and no true minimum.", "top_above_the_reactants_eV": {"rev-vdW-DF2": 0.19, "r²SCAN+rVV10": 0.25, "optB88-vdW": 0.24, "RPBE": 0.3, "range": "0.11 eV, 45% of their mean size (0.06 eV without RPBE)"}, "top_above_the_free_molecule_eV": {"rev-vdW-DF2": -1.98, "r²SCAN+rVV10": -2.46, "optB88-vdW": -1.91, "RPBE": -1.46, "range": "1.00 eV, 51% of their mean size (0.55 eV without RPBE)", "signs": "agree"}, "reaction_energy_eV": {"rev-vdW-DF2": -0.41, "r²SCAN+rVV10": -0.42, "optB88-vdW": -0.34, "RPBE": -0.37, "range": "0.08 eV, 21% of their mean size (0.08 eV without RPBE)", "signs": "agree"}, "rates": {"about": "By transition-state theory, at kT/h over the highest in free energy of the top and the two sides, with no tunnelling, diffusion or count of equivalent paths. Where two fragments meet, a constant is per site, and is to be multiplied by both coverages. The adsorbate's atoms vibrate harmonically on a rigid slab, with imaginary modes and those under 50 cm⁻¹ raised to that, which understates the entropy of what is loosely bound.", "°C": [200, 300, 400], "forward": {"rev-vdW-DF2_zero_point_change_to_the_top_eV": -0.02, "rev-vdW-DF2_prefactor_over_the_top_at_300_°C_per_s": "1.4e+12", "log10_rate_constant_per_s": {"rev-vdW-DF2": [10.3, 10.7, 10.9], "r²SCAN+rVV10": [9.6, 10.1, 10.4], "optB88-vdW": [9.8, 10.2, 10.5], "RPBE": [9.2, 9.7, 10.1], "range": [1.1, 1.0, 0.8], "range_without_RPBE": [0.7, 0.6, 0.5]}}, "backward": {"rev-vdW-DF2_zero_point_change_to_the_top_eV": 0.0, "rev-vdW-DF2_prefactor_over_the_top_at_300_°C_per_s": "1.9e+12", "log10_rate_constant_per_s": {"rev-vdW-DF2": [5.8, 7.0, 7.7], "r²SCAN+rVV10": [5.1, 6.4, 7.2], "optB88-vdW": [6.1, 7.1, 7.9], "RPBE": [5.2, 6.4, 7.3], "range": [1.0, 0.7, 0.7], "range_without_RPBE": [1.0, 0.7, 0.7]}}, "from_the_gas": {"about": "Of an ideal gas that is trapped at every collision, and then either leaves or takes this step, on 15 sites a nm².", "collisions_per_site_and_s_at_10_Pa": [9900.0, 9000.0, 8300.0], "log10_chance_per_collision": {"rev-vdW-DF2": [0.0, 0.0, 0.0], "r²SCAN+rVV10": [0.0, 0.0, 0.0], "optB88-vdW": [0.0, 0.0, 0.0], "RPBE": [0.0, 0.0, 0.0], "range": [0.0, 0.0, 0.0], "range_without_RPBE": [0.0, 0.0, 0.0]}}}, "in_rev-vdW-DF2": {"apart": {"SiF2*": "Si to 2 Si", "F*": "F to 1 Si", "SiF*": "Si to 2 Ni and 2 Si"}, "along_the_path": {"before": {"eV_against_the_top_on_the_structures_mesh": -0.09, "parting_F1–Si2_Å": 1.63, "bonded": "Si to 1 Ni and 2 Si"}, "top": {"eV_against_the_top_on_the_structures_mesh": 0.0, "parting_F1–Si2_Å": 1.73, "bonded": "F to 1 Si; Si to 1 Ni and 2 Si"}, "after": {"eV_against_the_top_on_the_structures_mesh": -0.66, "parting_F1–Si2_Å": 3.33, "bonded": "F to 1 Si; Si to 2 Ni and 2 Si"}}, "at_the_top": {"bonds_to_the_slab_Å": {"F1–Si(s)": [2.22], "Si2–Ni(s)": [2.26], "Si2–Si(s)": [2.36, 2.69]}, "own_bonds_Å": {"F1–Si2": 1.73, "Si2–F3": 1.61}, "bader_charge_e": -0.15, "bader_charges_e": {"F1": -0.87, "Si2": 1.57, "F3": -0.85}, "work_function_eV": {"clean": 5.01, "with_it": 5.31}, "d_band_centre_of_the_bonded_atoms_when_clean_eV": -1.77, "largest_move_of_a_slab_atom_Å": 0.18, "wavenumbers_cm-1": "74i 114 123 158 189 315 344 581 845", "structure_Å": "F1 0.00 0.00 1.86; Si2 -0.51 1.60 1.48; F3 -0.67 2.21 2.96; Si(s) -0.89 -0.54 -0.09; Si(s) 1.29 2.22 0.08; Ni(s) -2.20 1.27 0.00"}}, "notes": ["No barrier was sought between the gas and its adsorbed state."], "run_times": ["a search for a fragment's poses with the learned potential PET-MAD (83 atoms): 586 s on 16 vCPUs (Intel Xeon).", "a search for a step's saddles with the learned potential PET-MAD (83 atoms): 726 s on 16 vCPUs (Intel Xeon).", "rev-vdW-DF2 search for a saddle and its ends in our DFT code, with the learned potential PET-MAD choosing the steps (83 atoms): 334 s on 16 vCPUs (AMD EPYC).", "rev-vdW-DF2 relaxation of a slab in our DFT code (80 atoms): 40 s on 16 vCPUs (Intel Xeon).", "rev-vdW-DF2 single point on a slab in our DFT code, with a search for lower electronic states, 3 runs (80 to 83 atoms): 25 to 328 s each on 16 vCPUs (AMD EPYC, Intel Xeon).", "r²SCAN+rVV10 single point on a slab in our DFT code, with a search for lower electronic states, 2 runs (80 to 83 atoms): 109 to 243 s each on 16 vCPUs (AMD EPYC, Intel Xeon).", "optB88-vdW single point on a slab in our DFT code, with a search for lower electronic states, 2 runs (80 to 83 atoms): 48 to 126 s each on 16 vCPUs (Intel Xeon).", "RPBE single point on a slab in our DFT code, with a search for lower electronic states, 2 runs (80 to 83 atoms): 25 to 28 s each on 16 vCPUs (AMD EPYC).", "searches for saddles and their ends with a learned potential, and not DFT (83 atoms): 12 s on one shared H100.", "rev-vdW-DF2 force constants of an adsorbate by finite differences in our DFT code (83 atoms): 297 s on 16 vCPUs (AMD EPYC)."]}